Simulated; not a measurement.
{"material": "amorphous Ti₇₉Ta₂₁ oxide", "nominal_atomic_percent": {"O": 67.79, "Ta": 6.76, "Ti": 25.44}, "how_its_cells_were_made": "The learned potential PET-MAD-S 1.6 cooled 6 melts of about 99 atoms (starting temperature 2800 to 3300 K) at 61 to 73 K/ps, with its pressure corrected to DFT's, to 45% of their starting temperature, and then to 300 K in a few ps. VASP, in r²SCAN+rVV10 without spin, then relaxed each glass's atoms and volume at 0 K. Springs kept the hot anions from pairing. So fast a quench leaves more disorder than a real glass has, and the composition may really crystallise or unmix.", "cells": 6, "density": {"method": "The volume that VASP's r²SCAN+rVV10 gave after the learned potential's quench.", "known_error": "It was 4% from the measured density (root mean square) in 45 oxide glasses and dense films.", "g_per_cm3": 4.98}, "thermal_conductivity": {"method": "Calculated by the harmonic theory of Allen and Feldman, in r²SCAN+rVV10 without spin, by our plane-wave PAW DFT code. That relaxed each cell's atoms again at its volume, to 0.003 eV/Å, and found its force constants by perturbation theory, at 500 eV and Γ. They were interpolated to 4×4×4 wavevectors, with the long-ranged forces of the Born charges. A mode's diffusivity sums its couplings to the others by the heat flux, and we gave that sum's delta function a Gaussian's standard deviation of 1.2 to 1.3 meV, which is four spacings of the lower half of the modes. The modes have Bose–Einstein statistics, and the structure is frozen at every temperature. Anharmonicity, the long free paths of sound waves, any electrons' heat and a film's interfaces are left out.", "known_error": "It usually reads low, and it failed its check on films. For about 55 bulk oxide glasses at room temperature, it gave a median 0.8 of the measured value, and 0.65 to 1.1 for eight in ten. About a quarter of those were measured as diffusivities, which we multiplied by our own heat capacities. For 19 oxide and nitride films the median was 0.8 too, but that range was 0.5 to 1.6, and it predicted the changes between one laboratory's films no better than assuming none. In–Zn and In–Ga–Zn oxides read 0.45 to 0.75, and no oxide of Hf or Zr could be checked. Other temperatures are nearly unchecked, and the cold values can be much lower still, as Si₃N₄'s was at 100 K.", "numerical_tests": "In tests on three to fourteen oxide cells each, other k-points, a higher cutoff or HSE06 moved the value at 300 K by under 2%. Twice the atoms moved Al₂O₃'s by 2%, and SiO₂'s by −1 ± 8%. VASP's force constants, with our own sum, agreed within 3% in two cells.", "cautions": ["Some of these results are doubtful; see the notes after them."], "at_300_k_w_per_m_k": 1.05, "its_standard_error_over_the_cells": 0.02, "by_cell_at_300_k_w_per_m_k": {"1": 1.02, "2": 1.1, "3": 1.09, "4": 1.05, "5": 0.983, "6": 1.06}, "thermal_diffusivity_at_300_k_mm2_per_s": 0.408, "by_temperature_w_per_m_k": {"100 K": 0.463, "150 K": 0.681, "200 K": 0.844, "250 K": 0.963, "300 K": 1.05, "400 K": 1.16, "500 K": 1.22, "600 K": 1.26}, "notes_on_the_results": {"cautions": ["In cells 4 and 5, some interpolated modes away from Γ are imaginary, and are left out.", "In cell 5, halving or doubling the Gaussian changes the value at 300 K by 17%.", "In cell 5, halving or doubling the Gaussian changes the value at 100 K by 36%."]}}, "minimum_thermal_conductivity": {"method": "Cahill and Pohl's formula, for comparison, with the speeds of sound from Voigt's averages of VASP's r²SCAN+rVV10 elastic constants. For those a learned potential proposed how the ions follow a strain.", "known_error": "For about 75 oxides and nitrides, the value at 300 K was a median 1.0 times the measured one, and 0.7 to 1.6 for eight in ten. Such cells' Young's moduli average about a fifth under the measured ones, so the speeds are probably a tenth low.", "longitudinal_and_transverse_speeds_km_per_s": [5.7, 3.0], "at_300_k_w_per_m_k": 1.1, "at_high_temperature_w_per_m_k": 1.3}, "thermodynamics": {"method": "Our harmonic sums over the same r²SCAN+rVV10 modes of our DFT code, at constant volume.", "known_error": "They weren't checked against measurements. They leave out anharmonicity, expansion, the glass transition and the configurational entropy.", "heat_capacity_j_per_g_k": {"100 K": 0.19, "150 K": 0.304, "200 K": 0.396, "250 K": 0.465, "300 K": 0.517, "400 K": 0.584, "500 K": 0.622, "600 K": 0.646}, "vibrational_entropy_at_300_k_j_per_k_and_mole_of_atoms": 17.6, "zero_point_energy_mev_per_atom": 74.1}, "vibrations": {"method": "Our sums over the same harmonic r²SCAN+rVV10 modes and Allen–Feldman diffusivities of our DFT code, with the cells pooled. A participation ratio is 1 where all atoms share a mode's energy equally.", "known_error": "They weren't checked against measurements. In four cells of various glasses, VASP's wavenumbers agreed within about 5 cm⁻¹ (root mean square). So small a cell describes the lowest band poorly, and overstates a localised mode's participation ratio.", "columns": ["per cent of the modes", "their mean diffusivity in mm²/s", "per cent of the conductivity at 300 K", "their mean participation ratio at Γ", "per cent of the infrared intensity at Γ, by the Born charges of every cell"], "by_wavenumber_per_cm": {"0 to 50": [1.0, 1.359, 4.6, 0.14, 0.1], "50 to 100": [5.1, 0.573, 9.6, 0.23, 0.8], "100 to 150": [7.2, 0.482, 11.4, 0.34, 1.6], "150 to 200": [8.4, 0.45, 11.9, 0.43, 3.4], "200 to 250": [8.6, 0.43, 11.3, 0.46, 5.7], "250 to 300": [8.6, 0.406, 10.1, 0.46, 9.4], "300 to 350": [8.1, 0.384, 8.6, 0.46, 9.3], "350 to 400": [7.5, 0.358, 7.0, 0.45, 9.6], "400 to 450": [7.4, 0.337, 6.0, 0.43, 10.9], "450 to 500": [7.2, 0.321, 5.1, 0.41, 11.1], "500 to 550": [6.5, 0.305, 4.0, 0.38, 9.5], "550 to 600": [5.3, 0.284, 2.8, 0.35, 8.1], "600 to 650": [4.6, 0.277, 2.1, 0.29, 6.2], "650 to 700": [3.4, 0.253, 1.3, 0.26, 4.7], "700 to 750": [2.2, 0.338, 1.0, 0.29, 2.1], "750 to 800": [2.4, 0.384, 1.1, 0.29, 2.1], "800 to 850": [2.4, 0.376, 0.9, 0.25, 2.4], "850 to 900": [1.9, 0.34, 0.6, 0.18, 1.4], "900 to 950": [1.5, 0.246, 0.3, 0.12, 1.2], "950 to 1000": [0.6, 0.157, 0.1, 0.07, 0.5]}}, "dielectric_response": {"method": "Perturbation theory in r²SCAN+rVV10 by our DFT code, on a shifted 2×2×2 mesh, with the ions' part from the harmonic modes at Γ. One soft mode can dominate that part in a cell, so these are medians over every cell.", "known_error": "These weren't themselves checked against measurements. In 356 oxide cells both constants were a median 2% above those of a method in VASP, whose static constant erred by about 25% against measured oxides. That one was 1.6 to 1.8 times too high for five of nine films with much La or Zr, and only 0.4 to 0.6 of the four highest measured constants, those of Nb₂O₅, SrTa₂O₆, LaLuO₃ and a bismuth borate.", "electronic_dielectric_constant": 5.43, "static_dielectric_constant": 31.5, "mean_born_charges_e": {"O": -2.68, "Ta": 6.54, "Ti": 5.37}}, "run_times": ["r²SCAN+rVV10 relaxation, perturbation theory with a field and Allen–Feldman sums in our DFT code, 6 runs (96 to 103 atoms): 455 to 615 s each on 16 vCPUs (AMD EPYC)."]}